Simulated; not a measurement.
{"formula": "Li2Pb3NpSe6", "space_group": "C2/m", "property": "magnetic ordering temperature, exchange couplings and magnons", "method": {"name": "r²SCAN linear response, with a classical Monte Carlo", "program": "The DFT code and UppASD 6.0.2", "known_error": "Our tests had too few crystals with such spins to give its error."}, "notes": ["These values belong to the calculated collinear order, which may well not be the real one, and another order would have others.", "The spins are turned slightly, with all the electrons free to relax, and the energy is mapped on E = −Σ J e·e over pairs of unit vectors, so a positive J favours parallel spins.", "The response is on a k-mesh of 60 points, with 252 empty bands and a smearing of 0.05 eV.", "The Curie–Weiss temperature is much rougher than an ordering temperature, and can have the wrong sign where couplings compete.", "With the same couplings, quantum spins S would have mean-field and Curie–Weiss temperatures (S + 1)/S times as large as these classical ones.", "The remaining notes are on the crystal's structure and ground state.", "A partly filled 5f shell has several states in r²SCAN, and a calculation can end in one that is up to 0.1 eV per atom above the lowest, with another gap and another ranking of the magnetic orders.", "The ground state's moments on neptunium are the spins alone, without the orbital moments that spin–orbit coupling brings. The real moments on neptunium, and their order, may be quite different, or they may vanish.", "r²SCAN puts the filled 5f levels of neptunium too high and the empty ones too low, so the real gap may be much wider than r²SCAN's.", "With spin–orbit coupling a gap in r²SCAN+rVV10 is usually too narrow, so it needn't be nearer the real one than the gap without.", "r²SCAN+rVV10 can choose the wrong magnetic order, or give one to a crystal that really has none."], "caution": "Some of these results are doubtful; see the notes after them.", "values": {"neel_temperature_K": null}, "structure": {"cell": {"a": 7.171, "b": 12.419, "c": 7.353, "beta": 108.43}, "sites": [["Li", "4g", 0, 0.173, 0], ["Pb", "2c", 0, 0, 0.5], ["Pb", "4h", 0, 0.3339, 0.5], ["Np", "2b", 0, 0.5, 0], ["Se", "4i", 0.253, 0, 0.236], ["Se", "8j", 0.2398, 0.3373, 0.2218]], "relaxed_in": "r²SCAN+rVV10", "starting_structure": "a calculated one from the Alexandria database"}, "ground_state": {"method": "r²SCAN+rVV10", "program": "dft", "energy_above_hull_meV_per_atom": 17, "magnetic_order": "antiferromagnetic"}, "notes_on_the_results": {"notes": ["Because of the f moments of Np, none of the figures below is given as a value.", "In this calculation it is an insulator. Its spins are Np 3.01 μB, with what they induce around them. Spin–orbit coupling is left out, and the functional describes the f moments of Np badly, so what follows may be far from the truth.", "The chief couplings in meV, each with the first atom's number of such neighbours and how their spins lie: Np–Np −0.27 (6 at 7.17 Å, 67% opposed), −0.43 (2 at 7.35 Å, parallel), −0.42 (2 at 8.49 Å, opposed), +0.15 (4 at 9.42 Å, half opposed), −1.27 (2 at 11.78 Å, opposed).", "All of one atom's couplings add up to: Np +0.99 meV. In such a sum each counts as positive where it favours this order. The model fades them out between 7 and 14 Å, and each sum is of the faded ones, though the chief couplings are given whole. Pairs that the crystal's symmetry relates have different couplings in this order, which no Heisenberg model on a rigid lattice would give. The couplings are therefore averaged, and then add up to: Np +0.94 meV. In the model, parallel spins lie 2.1 meV per spin above this order, with the structure held.", "Cooled in UppASD, the model ends in another collinear order, 1.2 meV per spin below this order. That gain is 71.6% of the cooled state's energy. In that state the Np–Np pairs at 7.17 Å that are parallel in this order have a mean cosine of −1.00, and the Np–Np pairs at 7.35 Å that are parallel in this order have a mean cosine of −1.00. That is for the averaged couplings. With those that were calculated, a small turn lowers this order's energy markedly, so a canted state or another order may lie lower.", "In a classical Monte Carlo (UppASD) the cooled state orders at 10 K, against 13 K in mean field. That state isn't the collinear order that was calculated. Couplings from small turns may not hold so far from the calculated order, so they suggest only that turning some spins would lower it. The order's stiffness depends on distant couplings, which fade out of the model between 7 and 14 Å, so the Monte Carlo's figure is rough. The Curie–Weiss temperature is −13 K for these classical spins.", "In our tests this response put near neighbours' couplings up to about 4 meV too far in favour of the order that it started from. With couplings as weak as these, that can decide whether the order is stable, and raise its temperature and its magnons' energies and speeds.", "The remaining notes are on the crystal's structure and ground state.", "The ground state's band edges weren't searched for again with spin–orbit coupling, so its gap with that may be too wide."]}, "run_times": {"this_property": ["r²SCAN single point (24 atoms, 32 k-points, spin-polarised, light settings): 3.5 min on 16 vCPUs (Intel Xeon).", "r²SCAN single point with exchange couplings (24 atoms, 60 k-points, spin-polarised): 31 min on 32 vCPUs (Intel Xeon).", "UppASD, classical Heisenberg Monte Carlo temperature scan with the model's ground state (2 spins and 32 couplings per cell, supercells of some thousands of spins): 27 s on 16 vCPUs (AMD EPYC).", "Together these used 17 vCPU-hours."]}}